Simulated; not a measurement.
{"formula": "PrHo3S6", "space_group": "P2_1/m", "property": "point defect", "of": {"defect": "Mn on Ho's site", "site": ["Ho", "2e", 0.1615, 0.25, 0.5871]}, "method": {"name": "HSE06 supercell at one k-point, with the atoms held where r²SCAN left them after a search in PBEsol, and corrected for its size", "program": "VASP 6.6.1, with our DFT code for the band gap and the permittivities, and pydefect 0.10.1 for the correction", "known_error": "Twelve levels of V to Ni in five semiconductors, none an oxide or halide, lay 0.2 eV too near the valence band on average and up to 0.75."}, "notes": ["Where Mn has a partly filled d or f shell, its levels are less sure, since its structures and spins come from semilocal functionals, and a hybrid too can misplace such a shell.", "Only the nearest neighbours are listed, so longer bonds may be left out.", "The remaining notes are on the crystal's structure and ground state.", "Pr and Ho are calculated as trivalent, with their 4f electrons held in the core, so those moments and levels are left out. Their PAW files are pslibrary's, regenerated with an added f projector that was set by agreement with VASP.", "The gap in r²SCAN is typically 20 to 30% too narrow, by our tests."], "caution": "Some of these results are doubtful; see the notes after them.", "values": {"host_band_gap_eV": 1.79, "stable_charges": [1, 0, -1], "transition_levels": [{"charges": "+1/0", "above_valence_band_eV": 0.11, "below_conduction_band_eV": 1.68}, {"charges": "0/-1", "above_valence_band_eV": 0.24, "below_conduction_band_eV": 1.55}]}, "structure": {"cell": {"a": 11.043, "b": 3.979, "c": 11.321, "beta": 108.8}, "sites": [["Pr", "2e", 0.0497, 0.25, 0.1954], ["Ho", "2e", 0.1615, 0.25, 0.5871], ["Ho", "2e", 0.4421, 0.25, 0.3328], ["Ho", "2e", 0.6797, 0.25, 0.0019], ["S", "2e", 0.1195, 0.25, 0.9635], ["S", "2e", 0.3943, 0.25, 0.558], ["S", "2e", 0.4778, 0.25, 0.1115], ["S", "2e", 0.7332, 0.25, 0.7715], ["S", "2e", 0.8024, 0.25, 0.2514], ["S", "2e", 0.918, 0.25, 0.5928]], "relaxed_in": "r²SCAN", "starting_structure": "a calculated one from the Materials Project"}, "ground_state": {"method": "r²SCAN", "program": "our DFT code", "energy_above_hull_meV_per_atom": 0, "magnetic_order_without_4f_moments": "none"}, "notes_on_the_results": {"notes": ["Charges from +4 to −2 were calculated, in a supercell of 60 atoms whose images lie 11.0 Å apart. There, at one mean-value k-point, away from Γ, VASP relaxed 44 defect structures with PBEsol, and then, with r²SCAN, the best at each charge that the defect held. A relaxation stops, often at its first step in the second functional, once it is predicted to gain under 4 meV more in the first or 8 meV in the second, and that gain is counted. One that runs out of steps may have up to 50 meV left. The size correction (after Kumagai and Oba) uses a static permittivity of 14.3 to 17.0 by axis. Of three sites it is on the one that is lowest at a charge of +4, by 0.46 and 0.98 eV in PBEsol. Its other charges were started only there, and on another site its levels may differ.", "VASP then ran HSE06 on six of the defect's structures and on the perfect cell, with the atoms held. Those are the states that were stable in r²SCAN or might become so, with any other spin that lay lowest in PBEsol but that neither of the two could hold, and the hybrid hasn't tested any other charge. The valence-band top is the perfect cell's highest level, moved by r²SCAN's step from its k-point to the true top, and the gap of 1.8 eV is HSE06's by our DFT code. The 4f electrons of Pr and Ho are held in the core, so any band edge, level or trapping that they would bring is left out.", "As the Fermi level rises through the gap, the defect's charge goes from +1 to 0, then −1. (+1/0) lies 0.11 eV above the valence-band top and 1.68 eV below the conduction-band bottom. (0/−1) lies 0.24 eV above the valence-band top and 1.55 eV below the conduction-band bottom.", "Counting from the valence-band top, the study from r²SCAN's energies, in the same gap, has (+1/0) at 0.48 eV; (0/−1) at 0.63 eV.", "At a charge of +1, with three unpaired electrons and 85% of the atoms' spin on one Mn, it has 6 S at 2.35 to 2.64 Å, where Ho had 6 S at 2.64 to 2.78 Å. At a charge of 0, with four unpaired electrons and 92% of the atoms' spin on one Mn, it has 6 S at 2.38 to 2.76 Å, where Ho had 6 S at 2.64 to 2.78 Å. At a charge of −1, with five unpaired electrons and 97% of the atoms' spin on one Mn, it has 6 S at 2.48 to 2.96 Å, where Ho had 6 S at 2.64 to 2.78 Å.", "In HSE06 some of the charge is in a band at a charge of +4, +2 and −2, so those are left out.", "The charge 0 is stable by only 0.07 eV, which is within this method's error, so it may not be stable at all. The level (+1/0) lies so near the valence-band top that the charge +1 may not be stable."]}, "run_times": {"this_property": ["Our DFT code, r²SCAN single point (20 atoms, 20 k-points): 22 s on 4 vCPUs (Intel Xeon).", "Our DFT code, HSE06 single point (20 atoms, 36 k-points): 8.8 min on 32 vCPUs (Intel Xeon).", "Our DFT code, r²SCAN single point with band energies (20 atoms, 48 k-points, bands at 4 k-points): 11 s on 16 vCPUs (Intel Xeon).", "Our DFT code, r²SCAN DFPT Γ-point phonons, permittivity and Born charges with their ground state (20 atoms, 48 k-points, 336-point k-mesh for the field's response in a reduced basis): 14 min on 16 vCPUs (AMD EPYC).", "pydefect, finite-size charge corrections, 50 runs: 2 to 3 s each on 4 vCPUs (AMD EPYC), summing to 1.9 min.", "Its runs, timed or not, include those on the perfect crystal, and the semilocal search for the defect's structures."]}}